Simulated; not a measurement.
{"material": "amorphous Ta₀.₈Ti₀.₂O₂.₀₆N₀.₂₃ on 4H-SiC", "family": "amorphous insulators on GaN and silicon carbide", "design": {"channel": "4H-SiC", "host": "Ta", "guest": "Ti", "share": 0.2, "nitrogen": 0.1}, "what": "one periodic stack of amorphous Ta₀.₈Ti₀.₂O₂.₀₆N₀.₂₃ and 4H-SiC(0001), with two interfaces", "formula": "Ta24Ti6C120H24N8O72Si120", "method": "Quenched from the melt with the learned potential PET-MAD, and partly relaxed in r²SCAN with the channel's inner planes held. The barriers use this stack's line-up, HSE06 edges for the channel, and dielectric-dependent PBE0 edges for the vibrating glass. The channel is two mirrored halves, whose backs are capped with hydrogen and face each other across a gap.", "check_against_measurements": {"summary": "Barriers for holes were compared with 18 photoemission values from three groups, mostly of simple oxides on GaN. A change of insulator within one group's values was 0.63 eV off, against 1.03 eV for predicting no change, but among the metal oxides alone it was hardly better than predicting no change. Barriers for electrons failed the same check (1.6 eV off, no better than no change), and oxynitrides, the interface's own dipole and the other properties are unchecked.", "properties": {"barrier for holes": {"bar": "missed, with an error in a change of 0.63 eV, where 0.5 was allowed and predicting no change gives 1.03", "least_change_taken_as_resolved": "0.65 eV"}}, "failed": {"barrier for electrons": "an error in a change of 1.63 eV, against a bar of 0.50 and 1.60 for predicting no change"}}, "known_limit": "Against 12 measured cases on GaN and SiC, ten of this method's conduction edges were within about 0.8 eV, as often high as low. MgO's was about 3 eV too low, and that of an oxide of Al and Ti 1.5 eV too high. So a change in the barrier for electrons between insulators was no better than predicting none.", "caveats": ["By our own rule, a cell is partly crystallised if its cations' strongest Bragg peak is over half a perfect crystal's. Glassy ones have 0.15 to 0.4 of it, and some lie between.", "The hybrid's gaps of these glasses can miss those of real films by about 2 eV either way. Silica's is 9.9 eV against a measured 8.9 (Afanas'ev and Stesmans, 2000), and MgO's barriers on GaN are 2.3 eV for holes and 0.1 for electrons, against a measured 1.2 and 2.8 (Supardan and colleagues, 2019)."], "quench_ps": 13.8, "partly_crystallised": false, "strongest_bragg_peak_of_the_cations": 0.278, "barriers_ev": {"electrons": 0.534, "holes": 1.074}, "r2scan_gap_at_one_k_point_ev": 1.892, "largest_force_left_ev_angstrom": 0.118, "structure_from_learned_potential": {"lattice_angstrom": [[9.228, 5.328, 0.0], [-9.228, 5.328, 0.0], [0.0, 0.0, 45.364]], "sites_fractional": [["Si", 0.9965, 0.4982, 0.6045], ["Si", 0.1691, 0.8376, 0.6034], ["Si", 0.0047, 0.0064, 0.6073], ["Si", 0.1608, 0.337, 0.6056], ["Si", 0.3324, 0.6679, 0.5963], ["Si", 0.3341, 0.1676, 0.6031], ["Si", 0.4971, 0.4962, 0.6029], ["Si", 0.6657, 0.8293, 0.6052], ["Si", 0.5009, 0.0055, 0.604], ["Si", 0.6626, 0.3337, 0.6047], ["Si", 0.8292, 0.6675, 0.6055], ["Si", 0.8299, 0.1685, 0.6039], ["C", 0.1644, 0.667, 0.5903], ["C", 0.3334, 0.0011, 0.5891], ["C", 0.1671, 0.1717, 0.5913], ["C", 0.3309, 0.5001, 0.5901], ["C", 0.5011, 0.8355, 0.591], ["C", 0.4989, 0.3331, 0.589], ["C", 0.6637, 0.6651, 0.59], ["C", 0.8328, 0.9995, 0.5923], ["C", 0.6656, 0.169, 0.5895], ["C", 0.8318, 0.5019, 0.5914], ["C", 0.9993, 0.8355, 0.592], ["C", 0.9967, 0.3336, 0.5897], ["Si", 0.1655, 0.6665, 0.5478], ["Si", 0.3335, 0.0009, 0.5482], ["Si", 0.166, 0.1673, 0.5493], ["Si", 0.3326, 0.499, 0.5479], ["Si", 0.5011, 0.8344, 0.5481], ["Si", 0.5002, 0.3331, 0.5482], ["Si", 0.6667, 0.6664, 0.5487], ["Si", 0.8339, 0.9998, 0.5496], ["Si", 0.6665, 0.1677, 0.5485], ["Si", 0.8326, 0.4999, 0.5493], ["Si", 0.9996, 0.8343, 0.5495], ["Si", 0.9988, 0.3327, 0.5486], ["C", 0.1667, 0.5, 0.5348], ["C", 0.3333, 0.8333, 0.5348], ["C", 0.1667, 1.0, 0.5348], ["C", 0.3333, 0.3333, 0.5348], ["C", 0.5, 0.6667, 0.5348], ["C", 0.5, 0.1667, 0.5348], ["C", 0.6667, 0.5, 0.5348], ["C", 0.8333, 0.8333, 0.5348], ["C", 0.6667, 1.0, 0.5348], ["C", 0.8333, 0.3333, 0.5348], ["C", 0.0, 0.6667, 0.5348], ["C", 0.0, 0.1667, 0.5348], ["Si", 0.1667, 0.5, 0.4931], ["Si", 0.3333, 0.8333, 0.4931], ["Si", 0.1667, 1.0, 0.4931], ["Si", 0.3333, 0.3333, 0.4931], ["Si", 0.5, 0.6667, 0.4931], ["Si", 0.5, 0.1667, 0.4931], ["Si", 0.6667, 0.5, 0.4931], ["Si", 0.8333, 0.8333, 0.4931], ["Si", 0.6667, 1.0, 0.4931], ["Si", 0.8333, 0.3333, 0.4931], ["Si", 0.0, 0.6667, 0.4931], ["Si", 0.0, 0.1667, 0.4931], ["C", 0.1667, 0.6667, 0.4792], ["C", 0.3333, 0.0, 0.4792], ["C", 0.1667, 0.1667, 0.4792], ["C", 0.3333, 0.5, 0.4792], ["C", 0.5, 0.8333, 0.4792], ["C", 0.5, 0.3333, 0.4792], ["C", 0.6667, 0.6667, 0.4792], ["C", 0.8333, 0.0, 0.4792], ["C", 0.6667, 0.1667, 0.4792], ["C", 0.8333, 0.5, 0.4792], ["C", 0.0, 0.8333, 0.4792], ["C", 0.0, 0.3333, 0.4792], ["Si", 0.1667, 0.6667, 0.4376], ["Si", 0.3333, 0.0, 0.4376], ["Si", 0.1667, 0.1667, 0.4376], ["Si", 0.3333, 0.5, 0.4376], ["Si", 0.5, 0.8333, 0.4376], ["Si", 0.5, 0.3333, 0.4376], ["Si", 0.6667, 0.6667, 0.4376], ["Si", 0.8333, 0.0, 0.4376], ["Si", 0.6667, 0.1667, 0.4376], ["Si", 0.8333, 0.5, 0.4376], ["Si", 0.0, 0.8333, 0.4376], ["Si", 0.0, 0.3333, 0.4376], ["C", 1.0, 0.5, 0.4238], ["C", 0.1667, 0.8333, 0.4238], ["C", 0.0, 0.0, 0.4238], ["C", 0.1667, 0.3333, 0.4238], ["C", 0.3333, 0.6667, 0.4238], ["C", 0.3333, 0.1667, 0.4238], ["C", 0.5, 0.5, 0.4238], ["C", 0.6667, 0.8333, 0.4238], ["C", 0.5, 1.0, 0.4238], ["C", 0.6667, 0.3333, 0.4238], ["C", 0.8333, 0.6667, 0.4238], ["C", 0.8333, 0.1667, 0.4238], ["Si", 1.0, 0.5, 0.3821], ["Si", 0.1667, 0.8333, 0.3821], ["Si", 0.0, 0.0, 0.3821], ["Si", 0.1667, 0.3333, 0.3821], ["Si", 0.3333, 0.6667, 0.3821], ["Si", 0.3333, 0.1667, 0.3821], ["Si", 0.5, 0.5, 0.3821], ["Si", 0.6667, 0.8333, 0.3821], ["Si", 0.5, 1.0, 0.3821], ["Si", 0.6667, 0.3333, 0.3821], ["Si", 0.8333, 0.6667, 0.3821], ["Si", 0.8333, 0.1667, 0.3821], ["C", 0.1667, 0.6667, 0.3682], ["C", 0.3333, 0.0, 0.3682], ["C", 0.1667, 0.1667, 0.3682], ["C", 0.3333, 0.5, 0.3682], ["C", 0.5, 0.8333, 0.3682], ["C", 0.5, 0.3333, 0.3682], ["C", 0.6667, 0.6667, 0.3682], ["C", 0.8333, 0.0, 0.3682], ["C", 0.6667, 0.1667, 0.3682], ["C", 0.8333, 0.5, 0.3682], ["C", 0.0, 0.8333, 0.3682], ["C", 0.0, 0.3333, 0.3682], ["H", 0.1667, 0.6667, 0.3446], ["H", 0.3333, 0.0, 0.3446], ["H", 0.1667, 0.1667, 0.3446], ["H", 0.3333, 0.5, 0.3446], ["H", 0.5, 0.8333, 0.3446], ["H", 0.5, 0.3333, 0.3446], ["H", 0.6667, 0.6667, 0.3446], ["H", 0.8333, 0.0, 0.3446], ["H", 0.6667, 0.1667, 0.3446], ["H", 0.8333, 0.5, 0.3446], ["H", 0.0, 0.8333, 0.3446], ["H", 0.0, 0.3333, 0.3446], ["Si", 0.0025, 0.4993, 0.9996], ["Si", 0.1642, 0.8332, 0.9997], ["Si", 0.0088, 0.0078, 0.9995], ["Si", 0.1715, 0.3364, 0.9985], ["Si", 0.3385, 0.675, 0.9967], ["Si", 0.3329, 0.1661, 0.0038], ["Si", 0.5047, 0.5072, 0.9996], ["Si", 0.6752, 0.841, 0.0013], ["Si", 0.5009, 0.0077, 0.9986], ["Si", 0.6668, 0.3374, 0.0002], ["Si", 0.8366, 0.6718, 0.9999], ["Si", 0.8353, 0.169, 0.0006], ["C", 0.1694, 0.6681, 0.0127], ["C", 0.3322, 0.9974, 0.0146], ["C", 0.1696, 0.1724, 0.0151], ["C", 0.3369, 0.5066, 0.0118], ["C", 0.5039, 0.8397, 0.0121], ["C", 0.5013, 0.3383, 0.0142], ["C", 0.6705, 0.6702, 0.0142], ["C", 0.8403, 0.0064, 0.0141], ["C", 0.6689, 0.1708, 0.0135], ["C", 0.8363, 0.5039, 0.0129], ["C", 0.0006, 0.8367, 0.0137], ["C", 0.0035, 0.3351, 0.0136], ["Si", 0.1676, 0.6668, 0.0549], ["Si", 0.3329, 0.9986, 0.0558], ["Si", 0.1665, 0.1678, 0.056], ["Si", 0.3338, 0.5014, 0.0546], ["Si", 0.5, 0.8343, 0.0547], ["Si", 0.5004, 0.3349, 0.0558], ["Si", 0.6674, 0.667, 0.0557], ["Si", 0.8349, 0.0014, 0.0556], ["Si", 0.6669, 0.1671, 0.0554], ["Si", 0.834, 0.5008, 0.0552], ["Si", 0.9999, 0.8339, 0.0554], ["Si", 0.0009, 0.3337, 0.0553], ["C", 0.1667, 0.5, 0.0693], ["C", 0.3333, 0.8333, 0.0693], ["C", 0.1667, 1.0, 0.0693], ["C", 0.3333, 0.3333, 0.0693], ["C", 0.5, 0.6667, 0.0693], ["C", 0.5, 0.1667, 0.0693], ["C", 0.6667, 0.5, 0.0693], ["C", 0.8333, 0.8333, 0.0693], ["C", 0.6667, 1.0, 0.0693], ["C", 0.8333, 0.3333, 0.0693], ["C", 0.0, 0.6667, 0.0693], ["C", 0.0, 0.1667, 0.0693], ["Si", 0.1667, 0.5, 0.111], ["Si", 0.3333, 0.8333, 0.111], ["Si", 0.1667, 1.0, 0.111], ["Si", 0.3333, 0.3333, 0.111], ["Si", 0.5, 0.6667, 0.111], ["Si", 0.5, 0.1667, 0.111], ["Si", 0.6667, 0.5, 0.111], ["Si", 0.8333, 0.8333, 0.111], ["Si", 0.6667, 1.0, 0.111], ["Si", 0.8333, 0.3333, 0.111], ["Si", 0.0, 0.6667, 0.111], ["Si", 0.0, 0.1667, 0.111], ["C", 0.1667, 0.6667, 0.1249], ["C", 0.3333, 0.0, 0.1249], ["C", 0.1667, 0.1667, 0.1249], ["C", 0.3333, 0.5, 0.1249], ["C", 0.5, 0.8333, 0.1249], ["C", 0.5, 0.3333, 0.1249], ["C", 0.6667, 0.6667, 0.1249], ["C", 0.8333, 0.0, 0.1249], ["C", 0.6667, 0.1667, 0.1249], ["C", 0.8333, 0.5, 0.1249], ["C", 0.0, 0.8333, 0.1249], ["C", 0.0, 0.3333, 0.1249], ["Si", 0.1667, 0.6667, 0.1665], ["Si", 0.3333, 0.0, 0.1665], ["Si", 0.1667, 0.1667, 0.1665], ["Si", 0.3333, 0.5, 0.1665], ["Si", 0.5, 0.8333, 0.1665], ["Si", 0.5, 0.3333, 0.1665], ["Si", 0.6667, 0.6667, 0.1665], ["Si", 0.8333, 0.0, 0.1665], ["Si", 0.6667, 0.1667, 0.1665], ["Si", 0.8333, 0.5, 0.1665], ["Si", 0.0, 0.8333, 0.1665], ["Si", 0.0, 0.3333, 0.1665], ["C", 1.0, 0.5, 0.1803], ["C", 0.1667, 0.8333, 0.1803], ["C", 0.0, 0.0, 0.1803], ["C", 0.1667, 0.3333, 0.1803], ["C", 0.3333, 0.6667, 0.1803], ["C", 0.3333, 0.1667, 0.1803], ["C", 0.5, 0.5, 0.1803], ["C", 0.6667, 0.8333, 0.1803], ["C", 0.5, 1.0, 0.1803], ["C", 0.6667, 0.3333, 0.1803], ["C", 0.8333, 0.6667, 0.1803], ["C", 0.8333, 0.1667, 0.1803], ["Si", 1.0, 0.5, 0.222], ["Si", 0.1667, 0.8333, 0.222], ["Si", 0.0, 0.0, 0.222], ["Si", 0.1667, 0.3333, 0.222], ["Si", 0.3333, 0.6667, 0.222], ["Si", 0.3333, 0.1667, 0.222], ["Si", 0.5, 0.5, 0.222], ["Si", 0.6667, 0.8333, 0.222], ["Si", 0.5, 1.0, 0.222], ["Si", 0.6667, 0.3333, 0.222], ["Si", 0.8333, 0.6667, 0.222], ["Si", 0.8333, 0.1667, 0.222], ["C", 0.1667, 0.6667, 0.2359], ["C", 0.3333, 0.0, 0.2359], ["C", 0.1667, 0.1667, 0.2359], ["C", 0.3333, 0.5, 0.2359], ["C", 0.5, 0.8333, 0.2359], ["C", 0.5, 0.3333, 0.2359], ["C", 0.6667, 0.6667, 0.2359], ["C", 0.8333, 0.0, 0.2359], ["C", 0.6667, 0.1667, 0.2359], ["C", 0.8333, 0.5, 0.2359], ["C", 0.0, 0.8333, 0.2359], ["C", 0.0, 0.3333, 0.2359], ["H", 0.1667, 0.6667, 0.2595], ["H", 0.3333, 0.0, 0.2595], ["H", 0.1667, 0.1667, 0.2595], ["H", 0.3333, 0.5, 0.2595], ["H", 0.5, 0.8333, 0.2595], ["H", 0.5, 0.3333, 0.2595], ["H", 0.6667, 0.6667, 0.2595], ["H", 0.8333, 0.0, 0.2595], ["H", 0.6667, 0.1667, 0.2595], ["H", 0.8333, 0.5, 0.2595], ["H", 0.0, 0.8333, 0.2595], ["H", 0.0, 0.3333, 0.2595], ["Ta", 0.7932, 0.2512, 0.7288], ["O", 0.8078, 0.6719, 0.6411], ["O", 0.2841, 0.3251, 0.8675], ["O", 0.194, 0.8475, 0.639], ["O", 0.4149, 0.9289, 0.9036], ["Ta", 0.7076, 0.7168, 0.6721], ["Ta", 0.6784, 0.8119, 0.8788], ["N", 0.9966, 0.4866, 0.961], ["O", 0.6228, 0.2093, 0.9104], ["O", 0.0607, 0.0461, 0.7288], ["O", 0.8451, 0.9028, 0.9064], ["O", 0.1386, 0.5235, 0.6998], ["Ti", 0.3681, 0.5131, 0.8547], ["O", 0.6554, 0.6279, 0.9026], ["O", 0.1939, 0.2573, 0.8025], ["O", 0.3427, 0.7024, 0.7405], ["Ti", 0.1591, 0.6661, 0.8205], ["O", 0.9346, 0.4406, 0.7413], ["O", 0.5637, 0.9411, 0.756], ["O", 0.8888, 0.1674, 0.7487], ["O", 0.3989, 0.1629, 0.8032], ["O", 0.3471, 0.0957, 0.7456], ["O", 0.6463, 0.3269, 0.6405], ["O", 0.3468, 0.6918, 0.9604], ["O", 0.674, 0.9751, 0.8124], ["Ta", 0.0299, 0.3894, 0.6715], ["O", 0.1104, 0.6184, 0.7838], ["O", 0.5785, 0.6622, 0.8485], ["O", 0.9023, 0.2574, 0.8094], ["O", 0.2661, 0.5377, 0.8246], ["O", 0.286, 0.2671, 0.6856], ["Ta", 0.6734, 0.6883, 0.9399], ["Ti", 0.5488, 0.0868, 0.8797], ["Ta", 0.335, 0.9796, 0.6659], ["O", 0.6107, 0.5178, 0.6874], ["Ta", 0.3175, 0.2043, 0.8391], ["O", 0.8043, 0.723, 0.8058], ["Ti", 0.7916, 0.118, 0.842], ["O", 0.4938, 0.1795, 0.6841], ["O", 0.7372, 0.2452, 0.8576], ["Ta", 0.9927, 0.8889, 0.8148], ["N", 0.5074, 0.0129, 0.6412], ["Ta", 0.0051, 0.2141, 0.7838], ["O", 0.7404, 0.4971, 0.8531], ["O", 0.3285, 0.1536, 0.9683], ["Ta", 0.0063, 0.035, 0.8806], ["O", 0.8546, 0.8801, 0.8534], ["O", 0.7026, 0.846, 0.9662], ["Ta", 0.5166, 0.8433, 0.7921], ["Ta", 0.1319, 0.6017, 0.7413], ["Ta", 0.8685, 0.4438, 0.8747], ["N", 0.1687, 0.3285, 0.9603], ["Ta", 0.9934, 0.3055, 0.9396], ["O", 0.6481, 0.3371, 0.9644], ["Ta", 0.4636, 0.338, 0.6693], ["O", 0.5722, 0.788, 0.9199], ["N", 0.6542, 0.0581, 0.7021], ["O", 0.0252, 0.5276, 0.8513], ["O", 0.3564, 0.6283, 0.8861], ["Ta", 0.0581, 0.0649, 0.6867], ["O", 0.5793, 0.7524, 0.699], ["Ta", 0.5053, 0.858, 0.7166], ["O", 0.1916, 0.9871, 0.6903], ["Ta", 0.1972, 0.164, 0.9373], ["O", 0.345, 0.1616, 0.639], ["Ti", 0.1602, 0.9558, 0.7413], ["O", 0.886, 0.5805, 0.9057], ["O", 0.8359, 0.6718, 0.9617], ["N", 0.6413, 0.9683, 0.869], ["O", 0.4965, 0.0335, 0.9632], ["O", 0.8736, 0.8683, 0.6882], ["O", 0.9541, 0.1638, 0.8614], ["O", 0.0078, 0.5033, 0.64], ["N", 0.8369, 0.3338, 0.688], ["O", 0.1358, 0.8115, 0.9639], ["O", 0.3896, 0.253, 0.9215], ["N", 0.1253, 0.04, 0.8449], ["O", 0.9401, 0.0253, 0.7966], ["O", 0.1607, 0.4134, 0.7656], ["O", 0.4996, 0.6609, 0.7866], ["O", 0.0086, 0.2101, 0.6879], ["O", 0.1522, 0.3609, 0.6405], ["O", 0.8409, 0.1738, 0.9638], ["Ta", 0.3738, 0.75, 0.9181], ["O", 0.1653, 0.6769, 0.9153], ["O", 0.0397, 0.0246, 0.9643], ["Ta", 0.0127, 0.6469, 0.9385], ["O", 0.1158, 0.7616, 0.7319], ["O", 0.3547, 0.8201, 0.8121], ["O", 0.3609, 0.8565, 0.6919], ["O", 0.4187, 0.3893, 0.7595], ["Ta", 0.4867, 0.2611, 0.7689], ["Ta", 0.6607, 0.5467, 0.8223], ["O", 0.0528, 0.1945, 0.9135], ["O", 0.6537, 0.8058, 0.641], ["O", 0.9398, 0.3628, 0.9049], ["Ta", 0.6698, 0.1688, 0.6673], ["O", 0.0994, 0.9187, 0.7793], ["O", 0.1399, 0.0191, 0.9076], ["O", 0.476, 0.4724, 0.6382], ["O", 0.6505, 0.4232, 0.7919], ["N", 0.4417, 0.4261, 0.8229], ["O", 0.0732, 0.7707, 0.8283], ["Ta", 0.3319, 0.4575, 0.7885], ["O", 0.0257, 0.0263, 0.643], ["Ti", 0.5082, 0.1952, 0.9415], ["O", 0.433, 0.146, 0.8605], ["O", 0.8222, 0.1802, 0.6398], ["O", 0.5282, 0.5346, 0.963], ["O", 0.6373, 0.2491, 0.748]]}, "structure_after_r2scan": {"lattice_angstrom": [[9.228, 5.328, 0.0], [-9.228, 5.328, 0.0], [0.0, 0.0, 45.364]], "sites_fractional": [["Si", 0.9961, 0.4949, 0.6053], ["Si", 0.1677, 0.8355, 0.6035], ["Si", 0.0003, 0.0008, 0.6071], ["Si", 0.1599, 0.3326, 0.6058], ["Si", 0.332, 0.6661, 0.5969], ["Si", 0.3329, 0.1663, 0.6037], ["Si", 0.5002, 0.4985, 0.6038], ["Si", 0.6636, 0.8275, 0.6045], ["Si", 0.4983, 0.0016, 0.6039], ["Si", 0.6636, 0.3309, 0.6049], ["Si", 0.8291, 0.666, 0.6052], ["Si", 0.8295, 0.1651, 0.6038], ["C", 0.1634, 0.6646, 0.5907], ["C", 0.3321, 0.0001, 0.5892], ["C", 0.1651, 0.1677, 0.5916], ["C", 0.3311, 0.4979, 0.5909], ["C", 0.4994, 0.8334, 0.5903], ["C", 0.4988, 0.3329, 0.5899], ["C", 0.6642, 0.6643, 0.5895], ["C", 0.8314, 0.9973, 0.5918], ["C", 0.665, 0.1662, 0.5896], ["C", 0.8322, 0.4999, 0.5917], ["C", 0.9985, 0.833, 0.5917], ["C", 0.9965, 0.3312, 0.59], ["Si", 0.1654, 0.6661, 0.5481], ["Si", 0.3333, 0.0008, 0.5484], ["Si", 0.1656, 0.1665, 0.5495], ["Si", 0.3329, 0.4989, 0.5482], ["Si", 0.5005, 0.8339, 0.548], ["Si", 0.5003, 0.3332, 0.5487], ["Si", 0.6667, 0.6661, 0.5486], ["Si", 0.8336, 0.9993, 0.5495], ["Si", 0.6663, 0.1671, 0.5486], ["Si", 0.8327, 0.4994, 0.5495], ["Si", 0.9995, 0.8338, 0.5495], ["Si", 0.9987, 0.3323, 0.5488], ["C", 0.1667, 0.5, 0.5348], ["C", 0.3333, 0.8333, 0.5348], ["C", 0.1667, 1.0, 0.5348], ["C", 0.3333, 0.3333, 0.5348], ["C", 0.5, 0.6667, 0.5348], ["C", 0.5, 0.1667, 0.5348], ["C", 0.6667, 0.5, 0.5348], ["C", 0.8333, 0.8333, 0.5348], ["C", 0.6667, 1.0, 0.5348], ["C", 0.8333, 0.3333, 0.5348], ["C", 0.0, 0.6667, 0.5348], ["C", 0.0, 0.1667, 0.5348], ["Si", 0.1667, 0.5, 0.4931], ["Si", 0.3333, 0.8333, 0.4931], ["Si", 0.1667, 1.0, 0.4931], ["Si", 0.3333, 0.3333, 0.4931], ["Si", 0.5, 0.6667, 0.4931], ["Si", 0.5, 0.1667, 0.4931], ["Si", 0.6667, 0.5, 0.4931], ["Si", 0.8333, 0.8333, 0.4931], ["Si", 0.6667, 1.0, 0.4931], ["Si", 0.8333, 0.3333, 0.4931], ["Si", 0.0, 0.6667, 0.4931], ["Si", 0.0, 0.1667, 0.4931], ["C", 0.1667, 0.6667, 0.4792], ["C", 0.3333, 0.0, 0.4792], ["C", 0.1667, 0.1667, 0.4792], ["C", 0.3333, 0.5, 0.4792], ["C", 0.5, 0.8333, 0.4792], ["C", 0.5, 0.3333, 0.4792], ["C", 0.6667, 0.6667, 0.4792], ["C", 0.8333, 0.0, 0.4792], ["C", 0.6667, 0.1667, 0.4792], ["C", 0.8333, 0.5, 0.4792], ["C", 0.0, 0.8333, 0.4792], ["C", 0.0, 0.3333, 0.4792], ["Si", 0.1667, 0.6667, 0.4376], ["Si", 0.3333, 0.0, 0.4376], ["Si", 0.1667, 0.1667, 0.4376], ["Si", 0.3333, 0.5, 0.4376], ["Si", 0.5, 0.8333, 0.4376], ["Si", 0.5, 0.3333, 0.4376], ["Si", 0.6667, 0.6667, 0.4376], ["Si", 0.8333, 0.0, 0.4376], ["Si", 0.6667, 0.1667, 0.4376], ["Si", 0.8333, 0.5, 0.4376], ["Si", 0.0, 0.8333, 0.4376], ["Si", 0.0, 0.3333, 0.4376], ["C", 1.0, 0.5, 0.4238], ["C", 0.1667, 0.8333, 0.4238], ["C", 0.0, 0.0, 0.4238], ["C", 0.1667, 0.3333, 0.4238], ["C", 0.3333, 0.6667, 0.4238], ["C", 0.3333, 0.1667, 0.4238], ["C", 0.5, 0.5, 0.4238], ["C", 0.6667, 0.8333, 0.4238], ["C", 0.5, 1.0, 0.4238], ["C", 0.6667, 0.3333, 0.4238], ["C", 0.8333, 0.6667, 0.4238], ["C", 0.8333, 0.1667, 0.4238], ["Si", 1.0, 0.5, 0.3821], ["Si", 0.1667, 0.8333, 0.3821], ["Si", 0.0, 0.0, 0.3821], ["Si", 0.1667, 0.3333, 0.3821], ["Si", 0.3333, 0.6667, 0.3821], ["Si", 0.3333, 0.1667, 0.3821], ["Si", 0.5, 0.5, 0.3821], ["Si", 0.6667, 0.8333, 0.3821], ["Si", 0.5, 1.0, 0.3821], ["Si", 0.6667, 0.3333, 0.3821], ["Si", 0.8333, 0.6667, 0.3821], ["Si", 0.8333, 0.1667, 0.3821], ["C", 0.1667, 0.6667, 0.3682], ["C", 0.3333, 0.0, 0.3682], ["C", 0.1667, 0.1667, 0.3682], ["C", 0.3333, 0.5, 0.3682], ["C", 0.5, 0.8333, 0.3682], ["C", 0.5, 0.3333, 0.3682], ["C", 0.6667, 0.6667, 0.3682], ["C", 0.8333, 0.0, 0.3682], ["C", 0.6667, 0.1667, 0.3682], ["C", 0.8333, 0.5, 0.3682], ["C", 0.0, 0.8333, 0.3682], ["C", 0.0, 0.3333, 0.3682], ["H", 0.1667, 0.6667, 0.3446], ["H", 0.3333, 0.0, 0.3446], ["H", 0.1667, 0.1667, 0.3446], ["H", 0.3333, 0.5, 0.3446], ["H", 0.5, 0.8333, 0.3446], ["H", 0.5, 0.3333, 0.3446], ["H", 0.6667, 0.6667, 0.3446], ["H", 0.8333, 0.0, 0.3446], ["H", 0.6667, 0.1667, 0.3446], ["H", 0.8333, 0.5, 0.3446], ["H", 0.0, 0.8333, 0.3446], ["H", 0.0, 0.3333, 0.3446], ["Si", 0.0008, 0.4955, 0.9996], ["Si", 0.1624, 0.8284, 0.9996], ["Si", 0.007, 0.0027, 0.0002], ["Si", 0.1704, 0.3324, 0.9984], ["Si", 0.3371, 0.671, 0.9971], ["Si", 0.3317, 0.1635, 0.0037], ["Si", 0.5051, 0.5051, 0.9996], ["Si", 0.6736, 0.8364, 0.0011], ["Si", 0.4996, 0.0045, 0.9989], ["Si", 0.6648, 0.3337, 0.0001], ["Si", 0.8353, 0.6681, 0.9997], ["Si", 0.8334, 0.165, 0.0011], ["C", 0.1683, 0.6647, 0.0128], ["C", 0.3307, 0.9946, 0.0145], ["C", 0.1685, 0.1692, 0.0152], ["C", 0.3359, 0.5032, 0.0117], ["C", 0.503, 0.8367, 0.0121], ["C", 0.5002, 0.3355, 0.0142], ["C", 0.67, 0.6674, 0.0146], ["C", 0.8385, 0.0025, 0.0142], ["C", 0.6677, 0.1682, 0.0137], ["C", 0.8347, 0.5003, 0.0128], ["C", 0.9997, 0.8327, 0.0139], ["C", 0.0024, 0.3318, 0.0136], ["Si", 0.1673, 0.6662, 0.0549], ["Si", 0.3323, 0.9978, 0.0557], ["Si", 0.1664, 0.1675, 0.056], ["Si", 0.3335, 0.5005, 0.0545], ["Si", 0.4999, 0.8338, 0.0546], ["Si", 0.5002, 0.3345, 0.0557], ["Si", 0.6675, 0.6665, 0.0557], ["Si", 0.8346, 0.0006, 0.0556], ["Si", 0.6666, 0.1667, 0.0553], ["Si", 0.8335, 0.5001, 0.0551], ["Si", 0.9997, 0.8331, 0.0554], ["Si", 0.0008, 0.3332, 0.0553], ["C", 0.1667, 0.5, 0.0693], ["C", 0.3333, 0.8333, 0.0693], ["C", 0.1667, 1.0, 0.0693], ["C", 0.3333, 0.3333, 0.0693], ["C", 0.5, 0.6667, 0.0693], ["C", 0.5, 0.1667, 0.0693], ["C", 0.6667, 0.5, 0.0693], ["C", 0.8333, 0.8333, 0.0693], ["C", 0.6667, 1.0, 0.0693], ["C", 0.8333, 0.3333, 0.0693], ["C", 0.0, 0.6667, 0.0693], ["C", 0.0, 0.1667, 0.0693], ["Si", 0.1667, 0.5, 0.111], ["Si", 0.3333, 0.8333, 0.111], ["Si", 0.1667, 1.0, 0.111], ["Si", 0.3333, 0.3333, 0.111], ["Si", 0.5, 0.6667, 0.111], ["Si", 0.5, 0.1667, 0.111], ["Si", 0.6667, 0.5, 0.111], ["Si", 0.8333, 0.8333, 0.111], ["Si", 0.6667, 1.0, 0.111], ["Si", 0.8333, 0.3333, 0.111], ["Si", 0.0, 0.6667, 0.111], ["Si", 0.0, 0.1667, 0.111], ["C", 0.1667, 0.6667, 0.1249], ["C", 0.3333, 0.0, 0.1249], ["C", 0.1667, 0.1667, 0.1249], ["C", 0.3333, 0.5, 0.1249], ["C", 0.5, 0.8333, 0.1249], ["C", 0.5, 0.3333, 0.1249], ["C", 0.6667, 0.6667, 0.1249], ["C", 0.8333, 0.0, 0.1249], ["C", 0.6667, 0.1667, 0.1249], ["C", 0.8333, 0.5, 0.1249], ["C", 0.0, 0.8333, 0.1249], ["C", 0.0, 0.3333, 0.1249], ["Si", 0.1667, 0.6667, 0.1665], ["Si", 0.3333, 0.0, 0.1665], ["Si", 0.1667, 0.1667, 0.1665], ["Si", 0.3333, 0.5, 0.1665], ["Si", 0.5, 0.8333, 0.1665], ["Si", 0.5, 0.3333, 0.1665], ["Si", 0.6667, 0.6667, 0.1665], ["Si", 0.8333, 0.0, 0.1665], ["Si", 0.6667, 0.1667, 0.1665], ["Si", 0.8333, 0.5, 0.1665], ["Si", 0.0, 0.8333, 0.1665], ["Si", 0.0, 0.3333, 0.1665], ["C", 1.0, 0.5, 0.1803], ["C", 0.1667, 0.8333, 0.1803], ["C", 0.0, 0.0, 0.1803], ["C", 0.1667, 0.3333, 0.1803], ["C", 0.3333, 0.6667, 0.1803], ["C", 0.3333, 0.1667, 0.1803], ["C", 0.5, 0.5, 0.1803], ["C", 0.6667, 0.8333, 0.1803], ["C", 0.5, 1.0, 0.1803], ["C", 0.6667, 0.3333, 0.1803], ["C", 0.8333, 0.6667, 0.1803], ["C", 0.8333, 0.1667, 0.1803], ["Si", 1.0, 0.5, 0.222], ["Si", 0.1667, 0.8333, 0.222], ["Si", 0.0, 0.0, 0.222], ["Si", 0.1667, 0.3333, 0.222], ["Si", 0.3333, 0.6667, 0.222], ["Si", 0.3333, 0.1667, 0.222], ["Si", 0.5, 0.5, 0.222], ["Si", 0.6667, 0.8333, 0.222], ["Si", 0.5, 1.0, 0.222], ["Si", 0.6667, 0.3333, 0.222], ["Si", 0.8333, 0.6667, 0.222], ["Si", 0.8333, 0.1667, 0.222], ["C", 0.1667, 0.6667, 0.2359], ["C", 0.3333, 0.0, 0.2359], ["C", 0.1667, 0.1667, 0.2359], ["C", 0.3333, 0.5, 0.2359], ["C", 0.5, 0.8333, 0.2359], ["C", 0.5, 0.3333, 0.2359], ["C", 0.6667, 0.6667, 0.2359], ["C", 0.8333, 0.0, 0.2359], ["C", 0.6667, 0.1667, 0.2359], ["C", 0.8333, 0.5, 0.2359], ["C", 0.0, 0.8333, 0.2359], ["C", 0.0, 0.3333, 0.2359], ["H", 0.1667, 0.6667, 0.2595], ["H", 0.3333, 0.0, 0.2595], ["H", 0.1667, 0.1667, 0.2595], ["H", 0.3333, 0.5, 0.2595], ["H", 0.5, 0.8333, 0.2595], ["H", 0.5, 0.3333, 0.2595], ["H", 0.6667, 0.6667, 0.2595], ["H", 0.8333, 0.0, 0.2595], ["H", 0.6667, 0.1667, 0.2595], ["H", 0.8333, 0.5, 0.2595], ["H", 0.0, 0.8333, 0.2595], ["H", 0.0, 0.3333, 0.2595], ["Ta", 0.7783, 0.2193, 0.7296], ["O", 0.8064, 0.6683, 0.6407], ["O", 0.2645, 0.2982, 0.8688], ["O", 0.1888, 0.8434, 0.6391], ["O", 0.4052, 0.9171, 0.9061], ["Ta", 0.6806, 0.6892, 0.6695], ["Ta", 0.6492, 0.7758, 0.8786], ["N", 0.9925, 0.4776, 0.9609], ["O", 0.6174, 0.2002, 0.9098], ["O", 0.0343, 0.0031, 0.7296], ["O", 0.8238, 0.8587, 0.9083], ["O", 0.1276, 0.4997, 0.7008], ["Ti", 0.3529, 0.4856, 0.8552], ["O", 0.6161, 0.5969, 0.9028], ["O", 0.1722, 0.2256, 0.8044], ["O", 0.3275, 0.6893, 0.742], ["Ti", 0.1445, 0.6372, 0.8206], ["O", 0.9194, 0.4107, 0.7421], ["O", 0.5656, 0.9138, 0.7542], ["O", 0.8758, 0.1366, 0.7486], ["O", 0.3775, 0.1313, 0.8046], ["O", 0.3278, 0.057, 0.7469], ["O", 0.65, 0.3183, 0.6407], ["O", 0.3423, 0.6842, 0.9607], ["O", 0.6485, 0.9333, 0.8124], ["Ta", 0.0223, 0.3688, 0.6716], ["O", 0.0894, 0.5886, 0.7842], ["O", 0.5624, 0.634, 0.8471], ["O", 0.8786, 0.2204, 0.8093], ["O", 0.2471, 0.5063, 0.8255], ["O", 0.3187, 0.2998, 0.6902], ["Ta", 0.677, 0.6862, 0.9393], ["Ti", 0.5377, 0.0682, 0.8805], ["Ta", 0.3293, 0.9772, 0.6661], ["O", 0.6246, 0.509, 0.6887], ["Ta", 0.2977, 0.1761, 0.8406], ["O", 0.7912, 0.6887, 0.8078], ["Ti", 0.7695, 0.082, 0.8422], ["O", 0.4923, 0.1697, 0.6845], ["O", 0.7192, 0.2142, 0.8577], ["Ta", 0.9759, 0.8572, 0.817], ["N", 0.4988, 0.0034, 0.6412], ["Ta", 0.9851, 0.1785, 0.7847], ["O", 0.7138, 0.4627, 0.8548], ["O", 0.3255, 0.1503, 0.9681], ["Ta", 0.983, 0.0025, 0.8825], ["O", 0.8322, 0.846, 0.8554], ["O", 0.7003, 0.8375, 0.9661], ["Ta", 0.4984, 0.8083, 0.7897], ["Ta", 0.1134, 0.5742, 0.7417], ["Ta", 0.8489, 0.4149, 0.8755], ["N", 0.1631, 0.3174, 0.96], ["Ta", 0.9868, 0.2926, 0.94], ["O", 0.644, 0.3299, 0.9641], ["Ta", 0.4714, 0.3357, 0.6702], ["O", 0.5666, 0.7806, 0.9209], ["N", 0.6419, 0.0366, 0.7014], ["O", 0.0012, 0.4957, 0.851], ["O", 0.366, 0.6241, 0.885], ["Ta", 0.0178, 0.0212, 0.6872], ["O", 0.5461, 0.7234, 0.6954], ["Ta", 0.4877, 0.8364, 0.7154], ["O", 0.1806, 0.9916, 0.6874], ["Ta", 0.1878, 0.1497, 0.9373], ["O", 0.3436, 0.1644, 0.6397], ["Ti", 0.1375, 0.9214, 0.7435], ["O", 0.875, 0.5593, 0.9058], ["O", 0.8359, 0.6654, 0.9617], ["N", 0.6211, 0.9403, 0.8699], ["O", 0.4936, 0.0291, 0.9635], ["O", 0.8394, 0.8403, 0.6887], ["O", 0.9301, 0.1292, 0.8624], ["O", 0.0048, 0.4904, 0.6409], ["N", 0.8307, 0.3122, 0.6892], ["O", 0.1329, 0.7988, 0.9637], ["O", 0.3778, 0.2329, 0.9204], ["N", 0.1023, 0.0096, 0.8472], ["O", 0.9206, 0.9905, 0.798], ["O", 0.143, 0.3823, 0.7669], ["O", 0.4798, 0.6234, 0.7863], ["O", 0.0046, 0.189, 0.6882], ["O", 0.1521, 0.3489, 0.641], ["O", 0.836, 0.1659, 0.9642], ["Ta", 0.3678, 0.7369, 0.9187], ["O", 0.1589, 0.6551, 0.9144], ["O", 0.0371, 0.0135, 0.965], ["Ta", 0.009, 0.6359, 0.9382], ["O", 0.0901, 0.7302, 0.732], ["O", 0.3372, 0.7867, 0.8099], ["O", 0.3436, 0.8531, 0.6936], ["O", 0.3954, 0.3479, 0.7611], ["Ta", 0.4674, 0.2234, 0.7699], ["Ta", 0.641, 0.5124, 0.823], ["O", 0.0323, 0.1671, 0.9146], ["O", 0.6451, 0.8028, 0.6399], ["O", 0.9282, 0.3408, 0.9045], ["Ta", 0.6665, 0.1557, 0.6671], ["O", 0.0835, 0.8892, 0.7814], ["O", 0.1213, 0.9946, 0.9091], ["O", 0.4984, 0.4929, 0.64], ["O", 0.629, 0.3861, 0.7933], ["N", 0.421, 0.3943, 0.8243], ["O", 0.064, 0.7452, 0.8302], ["Ta", 0.3124, 0.4232, 0.7892], ["O", 0.0078, 0.0074, 0.6429], ["Ti", 0.5038, 0.187, 0.9418], ["O", 0.411, 0.1174, 0.862], ["O", 0.823, 0.1723, 0.64], ["O", 0.5328, 0.534, 0.9634], ["O", 0.6218, 0.215, 0.7493]]}, "definitions": "The barrier for holes is the channel's valence edge less the insulator's, and that for electrons is the insulator's conduction edge less the channel's. By our own rule, the glass's valence edge passes over one filled level for every 20 anions, which in oxides usually puts it 0.2 to 0.7 eV under the highest, and with nitrogen can put it further. Its conduction edge passes over up to as many empty levels that are spread over fewer than ten atoms.", "run_times": ["r²SCAN and HSE06 on the channel's crystal (8 atoms): 8 s on 16 vCPUs (Intel Xeon).", "melt, quench and vibrations of the glass with PET-MAD, 6 runs (99 atoms): 1,449 to 2,530 s each on 4 vCPUs (AMD EPYC, Intel Xeon).", "r²SCAN relaxation of the glass in the DFT code, 6 runs (99 atoms): 272 to 1,160 s each on 16 vCPUs (AMD EPYC, Intel Xeon).", "levels of the glass in the DFT code, once with HSE06 and twice with dielectric-dependent PBE0, 6 runs (99 atoms): 320 to 517 s each on 16 vCPUs (AMD EPYC, Intel Xeon).", "melt and quench of the insulator on the channel with PET-MAD, 10 runs (278 atoms): 776 to 1,939 s each on 16 vCPUs (AMD EPYC, Intel Xeon).", "r²SCAN relaxation of the stack in the DFT code, 10 runs (374 atoms): 213 to 686 s each on 16 vCPUs (AMD EPYC, Intel Xeon)."]}